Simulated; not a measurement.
{"formula": "YC2", "space_group": "I4/mmm", "property": "lattice thermal conductivity", "of": {"temperature_K": 300}, "method": {"name": "the phonons' Boltzmann equation with three-phonon, four-phonon and isotope scattering but none by electrons, and wave-like tunnelling between branches, on forces from r²SCAN", "program": "The DFT code, and phono3py 4.13, with our own scripts for the force constants, the four-phonon rates and the isotopes' scattering", "known_error": "In our test on six metals, against the lattice's part in published calculations that have the electrons' scattering, three came within 15% and three were about 2 to 4 times too high, and four carbides and nitrides that we checked for their high values were 4 to 9 times too high. Our first tests had four-phonon rates from the quartic constants alone. With this record's method, on r²SCAN's or r²SCAN+rVV10's forces from the DFT code, 68 crystals' conductivities near 300 K lay a median of 12% above their measured values, and missed them by a factor of 1.3 on average. Most of those have no molecular ion. With these four-phonon rates, θ-TaN's comes out at half its measured value."}, "notes": ["The conductivity is a mean over directions, for the perfect lattice as it is at 0 K, whether or not that survives to this temperature.", "The force constants were fitted to the forces in 88 randomly displaced supercells, without the long-range forces of Born charges, which need a gap.", "In r²SCAN the crystal has no gap, or one of under 0.1 eV. Heat that electrons carry, which is most of a good metal's, is left out, and so is their scattering of phonons. In our test, InAs, InSb and black phosphorus, whose calculated gaps are under 0.1 eV, came within 13% of their measured conductivities. Cu, TiC and θ-TaN came within 15% of the lattice's part in published calculations that have that scattering, but W was 4 times as high. Al was about 2 to 3.5 times as high as published even without it. TiN, HfN, TaC and NbC, which were checked for their high values, were 4 to 9 times as high as published lattice parts.", "The strongest bonds set the cubic forces' share, which says little of a loosely held atom.", "The carriers' medians are weighted by the heat that each mode carries, and that of the free path needn't be the product of the other two. These medians follow whichever modes still carry the heat, so more scattering can raise them.", "The carriers' speed along a direction is only its part that way, and the figures that name no direction are of the mean.", "Branches are counted from the lowest at each wavevector.", "The phonons' mesh has 6,358 wavevectors, and a listed mode's share of the heat is that of all its equivalent wavevectors together. The modes nearest Γ also stand for the longer waves that the mesh misses, so their shares, and those of the lowest frequencies, depend on the mesh. The four-phonon rates are sampled at random, so the lifetime and share of a mode that is scattered mostly that way can be far off.", "The grains' walls are taken to scatter every phonon.", "The heat capacity and the diffusivity too are the vibrations' alone.", "The supercells' electrons are smeared by 0.2 eV, which weakens any anomaly that comes from the Fermi surface.", "Wavevectors q are in the reciprocal axes of the conventional cell.", "The remaining notes are on the crystal's structure and ground state.", "A real form can lie above another if it is made at high pressure or temperature. DFT can also misrank two forms, as r²SCAN puts rutile above anatase, and hcp Co above bcc."], "caution": "The crystal's structure or ground state is in some doubt; see the notes after the results.", "structure": {"cell": {"a": 3.676, "c": 6.186}, "sites": [["Y", "2a", 0, 0, 0], ["C", "4e", 0, 0, 0.3955]], "relaxed_in": "r²SCAN", "starting_structure": "a measured one from the Crystallography Open Database"}, "values": {"conductivity_W_per_m_K": 44, "conductivity_by_axis_W_per_m_K": {"a": 28, "b": 28, "c": 76}, "isotopically_pure_conductivity_W_per_m_K": 44, "conductivity_in_100_nm_grains_W_per_m_K": 23, "lattice_thermal_diffusivity_mm2_per_s": 20, "isochoric_heat_capacity_MJ_per_m3_K": 2.22, "heat_carriers": {"median_free_path_nm": 100, "median_speed_km_per_s": 3.9, "median_lifetime_ps": 21, "percent_of_heat_capacity_that_carries_half_the_heat": 3.4}, "heat_carriers_along_the_best_direction": {"median_speed_km_per_s": 5.1, "median_lifetime_ps": 19, "percent_of_heat_capacity_that_carries_half_the_heat": 1.5}, "heat_carriers_along_the_worst_direction": {"median_speed_km_per_s": 2.2, "median_lifetime_ps": 23, "percent_of_heat_capacity_that_carries_half_the_heat": 1.7}, "frequency_below_which_heat_is_carried_cm-1": {"50%": 105, "90%": 156}, "percent_of_heat_by_frequency_cm-1": {"0 to 60": 12, "60 to 80": 13, "80 to 100": 20, "100 to 120": 17, "120 to 140": 21, "140 to 160": 11, "160 to 180": 2, "over 180": 4}, "percent_of_heat_by_branch": {"1": 29, "2": 33, "3": 34, "4": 0, "5": 1, "6": 1, "7 to 9": 2}, "modes_that_carry_the_most_heat": [{"branch": 3, "at": "q = (2/17, 1/17, 2/11)", "equivalent_wavevectors": 16, "frequency_cm-1": 96, "speed_km_per_s": 8.1, "lifetime_ps": 41, "percent_of_heat": 1.8}, {"branch": 3, "at": "q = (1/17, 0, 2/11)", "equivalent_wavevectors": 8, "frequency_cm-1": 94, "speed_km_per_s": 8.4, "lifetime_ps": 45, "percent_of_heat": 1.2}, {"branch": 3, "at": "q = (2/17, 0, 2/11)", "equivalent_wavevectors": 8, "frequency_cm-1": 95, "speed_km_per_s": 8.2, "lifetime_ps": 45, "percent_of_heat": 1.1}, {"branch": 3, "at": "q = (1/17, 1/17, 2/11)", "equivalent_wavevectors": 8, "frequency_cm-1": 94, "speed_km_per_s": 8.4, "lifetime_ps": 41, "percent_of_heat": 1.0}, {"branch": 3, "at": "q = (2/17, 0, 1/11)", "equivalent_wavevectors": 8, "frequency_cm-1": 66, "speed_km_per_s": 5.7, "lifetime_ps": 75, "percent_of_heat": 0.9}, {"branch": 3, "at": "q = (2/17, 1/17, 3/11)", "equivalent_wavevectors": 16, "frequency_cm-1": 131, "speed_km_per_s": 6.3, "lifetime_ps": 32, "percent_of_heat": 0.9}, {"branch": 3, "at": "q = (1/17, 0, 1/11)", "equivalent_wavevectors": 8, "frequency_cm-1": 50, "speed_km_per_s": 9.5, "lifetime_ps": 20, "percent_of_heat": 0.9}, {"branch": 2, "at": "q = (2/17, 1/17, 1/11)", "equivalent_wavevectors": 16, "frequency_cm-1": 52, "speed_km_per_s": 8.9, "lifetime_ps": 15, "percent_of_heat": 0.8}], "heat_capacity_weighted_anharmonic_linewidth_percent_of_frequency": 0.71, "cubic_forces_at_classical_thermal_displacements_percent_of_harmonic": 18, "four_phonon_percent_of_heat_carrying_phonons_scattering": 35, "tunnelling_percent_of_conductivity": 0}, "ground_state": {"method": "r²SCAN", "program": "dft", "energy_above_hull_meV_per_atom": 53, "magnetic_order": "none"}, "notes_on_the_results": {"notes": ["The isotopes' scattering is by Tamura's formula, with each atom's density of modes from our own sum over 111,111 wavevectors, in place of phono3py's widths.", "The four-phonon rates are our own sum of the golden rule. Beside the quartic constants, their amplitude has the cubic ones in second order, which cancel much of the quartic term where stiff bonds swing.", "Resonances, which the three-phonon rates already count, are subtracted from the four-phonon ones, and a rate that then falls below zero is set to zero.", "The conductivity would be 100% higher without four-phonon scattering, and 9% lower in the relaxation-time approximation. The rise without four-phonon scattering is more than those collisions' share suggests, partly since it rests on modes with little other scattering, which are sampled coarsely.", "Our own correction for the longest sound waves, which phono3py's mesh samples poorly, gives 2% of the conductivity.", "A separate calculation of its harmonic spectrum, by frozen waves, found no imaginary mode at its own wavevectors.", "The remaining notes are on the crystal's structure and ground state.", "Another structure of this formula, one from OQMD in space group C2/m, lies 20 meV per atom below the crystal."]}, "run_times": {"this_property": ["Drawing of randomly displaced supercells: 1 s on 4 vCPUs (Intel Xeon).", "r²SCAN single point, 80 runs: from 6 s (21 atoms, 60 k-points) to 25 s (30 atoms, 120 k-points) on 16 vCPUs, summing to 13 min.", "r²SCAN single point, 12 runs: from 13 s (18 atoms, 60 k-points) to 17 s (21 atoms, 48 k-points) on 4 vCPUs (AMD EPYC), summing to 2.7 min.", "phono3py and our own script, phonon Boltzmann transport with three-phonon scattering and randomly sampled four-phonon processes, after a fit of force constants to given forces (3 atoms, 6,358 three-phonon q-points): 13 min on 16 vCPUs (AMD EPYC).", "Together these used 7.1 vCPU-hours."]}}